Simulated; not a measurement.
{"formula": "La2AuSn2", "space_group": "C2/m", "property": "relaxed structure and formation energy", "method": {"name": "r²SCAN", "program": "our DFT code", "known_error": "On alloys and other crystals with few anions or none in our tests, it missed measured formation enthalpies by 0.05 eV per atom and volumes by 1.5% on average. Its competing phases and elements may have used any of our builds. Put on one zero, their energies agreed within 0.13 meV per atom in nine of ten, but about one magnetic run in fifty ended in another state."}, "notes": ["The values with spin–orbit coupling rest on a further run, with no atom moved and the spins started along c. All the others leave it out. In our tests on six compounds, our DFT code and VASP differed by 0.01 eV per atom on average in the coupling's effect on the formation energy.", "The hull is built from a list of measured and predicted phases of these elements, in the same method. Most of those were relaxed by a learned potential and then loosely by DFT, which in a few left the potential's cell as it was.", "In our tests the cohesive energies of 22 transition metals missed by 0.4 eV per atom on average, and a compound carries its elements' errors in proportion.", "The states at the Fermi level are averaged over about 0.1 eV.", "A label such as La1 counts that element's sites, in the structure's order.", "The formation energy is relative to double hcp La, fcc Au and grey Sn.", "r²SCAN puts grey tin, the reference for Sn, about 0.1 eV per atom too far below white tin, the metal (against the real difference in Mehl et al., arXiv:2010.07168). So a metal's formation energy can be about 0.1 eV too high for each Sn atom, as our fit to measured intermetallics also finds, with a wide scatter. That changes its energy above the hull only where elemental Sn is a competing phase.", "r²SCAN can give a metal moments that are too large, or that the real one lacks, and can choose the wrong order."], "caution": "Some of these results are doubtful; see the notes after them.", "structure": {"cell": {"a": 11.612, "b": 4.766, "c": 11.561, "beta": 117.91}, "sites": [["La", "4i", 0.0101, 0, 0.3299], ["La", "4i", 0.1858, 0, 0.1079], ["Au", "4i", 0.277, 0, 0.66], ["Sn", "4i", 0.3537, 0, 0.4425], ["Sn", "4i", 0.4756, 0, 0.1169]], "relaxed_in": "r²SCAN", "before_relaxation": {"source": "a calculated one from the Alexandria database", "space_group": "C2/m", "cell": {"a": 11.657, "b": 4.751, "c": 11.52, "beta": 117.2}, "sites": [["La", "4i", 0.007, 0, 0.3301], ["La", "4i", 0.1834, 0, 0.1117], ["Au", "4i", 0.2861, 0, 0.6624], ["Sn", "4i", 0.3517, 0, 0.4385], ["Sn", "4i", 0.4665, 0, 0.1128]]}}, "values": {"formation_energy_eV_per_atom": -0.906, "energy_above_hull_meV_per_atom": 36, "cohesive_energy_eV_per_atom": 4.47, "band_gap_eV": 0.0, "states_at_fermi_level_per_eV_per_atom": 0.4, "unenhanced_sommerfeld_coefficient_mJ_per_K2_per_mol_of_atoms": 0.94, "density_g_per_cm3": 8.37, "volume_Å3_per_atom": 28.27, "magnetic_order": "ferromagnetic", "kind_of_order_is_decided_in_this_method": false, "net_moment_μB_per_formula_unit": 0.83, "formation_energy_with_spin_orbit_eV_per_atom": -0.916, "band_gap_with_spin_orbit_eV": 0.0, "states_at_fermi_level_with_spin_orbit_per_eV_per_atom": 0.4, "dimensions_of_bonding": 3, "is_polar": false, "nearest_neighbours_Å": {"Au–Sn": 2.78, "La–Sn": 3.31}, "neighbours": {"La1": "7 Sn at 3.31 to 3.59 Å, 4 Au (1 at 3.39, 2 at 3.40 and 1 at 3.62 Å) and 2 La at 3.96 and 4.05 Å", "La2": "6 Sn at 3.32 to 3.45 Å, 2 Au at 3.46 Å and 2 La at 3.84 and 3.96 Å", "Au": "4 Sn (2 at 2.78, 1 at 2.82 and 1 at 3.04 Å) and 6 La at 3.39 to 3.62 Å", "Sn1": "3 Au (2 at 2.78 and 1 at 3.04 Å), 1 Sn at 3.01 Å and 6 La at 3.35 to 3.59 Å", "Sn2": "1 Au at 2.82 Å, 1 Sn at 3.01 Å and 7 La at 3.31 to 3.45 Å"}, "lowest_mixture_of_other_formulas": [{"formula": "LaAuSn", "space_group": "P6_3mc", "share_of_atoms": 0.6, "formation_energy_eV_per_atom": -0.956, "structure_is_from": "the Materials Project"}, {"formula": "LaSn", "space_group": "Cmcm", "share_of_atoms": 0.4, "formation_energy_eV_per_atom": -0.919, "structure_is_from": "the Materials Project"}], "energy_above_that_mixture_meV_per_atom": 36}, "notes_on_the_results": {"notes": ["DFT reaches this structure both by itself and after a learned potential has taken the relaxation's first steps. No distortion of lower symmetry was looked for, except any that an order of spins or orbitals brings, so the crystal may be unstable against one.", "The magnetic order is undecided, since the lowest states are too close to rank with confidence."]}, "run_times": {"relaxation_and_ground_state": ["The learned potential PET-MAD, first guess at the structure, which DFT may not use (10 atoms): 11 s on 4 vCPUs (AMD EPYC).", "Our DFT code, r²SCAN single point, 3 runs (10 atoms): from 21 s (192 k-points, light settings) to 28 s (40 k-points, spin-polarised) on 4 vCPUs (AMD EPYC), summing to 77 s.", "Our DFT code, r²SCAN single point, 19 runs (spin-polarised): from 15 s (10 atoms, 200 k-points, light settings) to 1.8 min (20 atoms, 96 k-points, light settings) on 16 vCPUs (AMD EPYC), summing to 14 min.", "Our DFT code, r²SCAN relaxation, 2 runs (10 atoms, spin-polarised): 24 s (64 k-points, 6 steps) and 64 s (128 k-points, 10 steps) on 16 vCPUs (AMD EPYC).", "Our DFT code, r²SCAN single point with band energies (10 atoms, 484 k-points, bands at 270 k-points, spin-polarised): 1.9 min on 16 vCPUs (AMD EPYC).", "Our DFT code, r²SCAN single point with density of states (10 atoms, 100 k-points, 800-point k-mesh for the density of states, spin-polarised): 35 s on 16 vCPUs (AMD EPYC).", "Our DFT code, r²SCAN+SOC single point with density of states (10 atoms, 100 k-points, 800-point k-mesh for the density of states): 2.3 min on 16 vCPUs (AMD EPYC).", "Together these used 5.6 vCPU-hours."]}}